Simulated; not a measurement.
{"series": "Crystals in Pnma with 4 Pt and 4+4 X in the primitive cell: Hall coefficients", "what_changes": "the element X, and at times its site or the structure's type", "about": "These values are gathered from the members' own records, and the series may have further members that aren't given here. A pair of members is compared in the methods that have both. The methods disagree on it if two put it in opposite orders, each by more than any stated margin, and it's otherwise too close to tell if one is within that margin. Signs are counted likewise. A percentage is null where the mean size is within the margin. Agreement between methods doesn't show that they're right.", "quantities": [{"quantity": "the mean weak-field Hall coefficient at 295 K, for equal mean free paths, in 1e-10 m³/C", "methods_and_checks": ["Plane-wave PAW DFT, on perfect crystals at zero pressure, some of which may really be disordered, or stable only at another pressure or temperature. The main method is r²SCAN. Every method takes the main one's 0 K lattice. The transport is semiclassical, and the scattering isn't calculated: all states are assumed to have equal paths. The mean is a third of the Hall tensor's trace, and is negative for electrons. Our Hall coefficients missed their lab check, which was fixed beforehand for equal paths. In 15 nonmagnetic compounds at room temperature, two of them silicides and none an aluminide, the main method's differed from the measured ones by a median 59%, with one sign wrong, and 5 of 14 elements' signs were wrong too. For equal times the compounds' differed by 57%, with no sign wrong. With the phonons' own scattering they differed by 39%, with no sign wrong, in the 14 that gave a value. Most of the measurements are of films or were read off figures, and three doubtful ones were left out. Other studies of three of our worst misses, which we looked for only afterwards, differ from those used by up to tenfold and lie nearer to ours, so these figures may overstate our errors up to twofold."], "members": [{"member": "Sc2Pt (Pnma)", "note": "In HSE06 the program warned of a possible lower state, with a gap or unpaired spins, though true metals can get that warning too. None was searched for. In r²SCAN its bands' parts of the mean Hall coefficient for equal paths nearly cancel, so unequal scattering could change even its sign. In r²SCAN its ρλ differs 2.1-fold between directions, so a polycrystal's Hall coefficient can lie far from this mean.", "r²SCAN": 0.402, "PBEsol": 0.6, "LAK": 0.582, "HSE06": 0.79, "r²SCAN with spin–orbit coupling": -1.59}, {"member": "Y2Pt (Pnma)", "note": "In HSE06 the program warned of a possible lower state, with a gap or unpaired spins, though true metals can get that warning too. None was searched for. In r²SCAN its bands' parts of the mean Hall coefficient for equal paths nearly cancel, so unequal scattering could change even its sign. In r²SCAN its ρλ differs 2.5-fold between directions, so a polycrystal's Hall coefficient can lie far from this mean.", "r²SCAN": -0.765, "PBEsol": -0.216, "LAK": -1.12, "HSE06": -0.16, "r²SCAN with spin–orbit coupling": 0.438}, {"member": "Lu2Pt (Pnma)", "note": "In HSE06 the program warned of a possible lower state, with a gap or unpaired spins, though true metals can get that warning too. None was searched for. For a field along at least one axis, the Hall coefficient's sign depends on the scattering. In r²SCAN its bands' parts of the mean Hall coefficient for equal paths nearly cancel, so unequal scattering could change even its sign. In r²SCAN its ρλ differs 2.7-fold between directions, so a polycrystal's Hall coefficient can lie far from this mean. In r²SCAN the Hall tensor's terms change sharply with energy, which our row of energies may not resolve, so at 295 K it may be 10% off or more. ", "r²SCAN": -0.478, "PBEsol": -0.255, "LAK": -0.117, "HSE06": -0.595, "r²SCAN with spin–orbit coupling": -1.98}], "agreement": {"margin": 0.05, "all methods": {"on_each_member's_sign": {"agree": 1, "disagree": 2}, "on_each_pair's_order": {"agree": 1, "disagree": 2}}, "PBEsol against r²SCAN": {"on_each_member's_sign": {"agree": 3, "disagree": 0}, "on_each_pair's_order": {"agree": 2, "disagree": 0, "too_close_to_tell": 1}, "mean_difference": 0.323, "mean_absolute_difference_as_percent_of_the_mean_size": 59.0, "mean_absolute_difference_in_changes_between_members_as_percent_of_their_mean_size": 30.1}, "LAK against r²SCAN": {"on_each_member's_sign": {"agree": 3, "disagree": 0}, "on_each_pair's_order": {"agree": 3, "disagree": 0}, "mean_difference": 0.062, "mean_absolute_difference_as_percent_of_the_mean_size": 54.5, "mean_absolute_difference_in_changes_between_members_as_percent_of_their_mean_size": 61.4}, "HSE06 against r²SCAN": {"on_each_member's_sign": {"agree": 3, "disagree": 0}, "on_each_pair's_order": {"agree": 2, "disagree": 1}, "mean_difference": 0.292, "mean_absolute_difference_as_percent_of_the_mean_size": 67.5, "mean_absolute_difference_in_changes_between_members_as_percent_of_their_mean_size": 61.9}, "r²SCAN with spin–orbit coupling against r²SCAN": {"on_each_member's_sign": {"agree": 1, "disagree": 2}, "on_each_pair's_order": {"agree": 1, "disagree": 2}, "mean_difference": -0.764, "mean_absolute_difference_as_percent_of_the_mean_size": 285.5, "mean_absolute_difference_in_changes_between_members_as_percent_of_their_mean_size": 273.8}}}, {"quantity": "the mean weak-field Hall coefficient at 295 K, for equal relaxation times, in 1e-10 m³/C", "methods_and_checks": ["Plane-wave PAW DFT, on perfect crystals at zero pressure, some of which may really be disordered, or stable only at another pressure or temperature. The main method is r²SCAN. Every method takes the main one's 0 K lattice. The transport is semiclassical, and the scattering isn't calculated: all states are assumed to have equal times. The mean is a third of the Hall tensor's trace, and is negative for electrons. Our Hall coefficients missed their lab check, which was fixed beforehand for equal paths. In 15 nonmagnetic compounds at room temperature, two of them silicides and none an aluminide, the main method's differed from the measured ones by a median 59%, with one sign wrong, and 5 of 14 elements' signs were wrong too. For equal times the compounds' differed by 57%, with no sign wrong. With the phonons' own scattering they differed by 39%, with no sign wrong, in the 14 that gave a value. Most of the measurements are of films or were read off figures, and three doubtful ones were left out. Other studies of three of our worst misses, which we looked for only afterwards, differ from those used by up to tenfold and lie nearer to ours, so these figures may overstate our errors up to twofold."], "members": [{"member": "Sc2Pt (Pnma)", "note": "In HSE06 the program warned of a possible lower state, with a gap or unpaired spins, though true metals can get that warning too. None was searched for. In r²SCAN its bands' parts of the mean Hall coefficient for equal paths nearly cancel, so unequal scattering could change even its sign. In r²SCAN its ρλ differs 2.1-fold between directions, so a polycrystal's Hall coefficient can lie far from this mean.", "r²SCAN": 0.501, "PBEsol": 0.478, "LAK": 0.879, "HSE06": 1.19, "r²SCAN with spin–orbit coupling": 0.245}, {"member": "Y2Pt (Pnma)", "note": "In HSE06 the program warned of a possible lower state, with a gap or unpaired spins, though true metals can get that warning too. None was searched for. In r²SCAN its bands' parts of the mean Hall coefficient for equal paths nearly cancel, so unequal scattering could change even its sign. In r²SCAN its ρλ differs 2.5-fold between directions, so a polycrystal's Hall coefficient can lie far from this mean.", "r²SCAN": -4.34, "PBEsol": -3.26, "LAK": -4.97, "HSE06": -3.16, "r²SCAN with spin–orbit coupling": -0.757}, {"member": "Lu2Pt (Pnma)", "note": "In HSE06 the program warned of a possible lower state, with a gap or unpaired spins, though true metals can get that warning too. None was searched for. For a field along at least one axis, the Hall coefficient's sign depends on the scattering. In r²SCAN its bands' parts of the mean Hall coefficient for equal paths nearly cancel, so unequal scattering could change even its sign. In r²SCAN its ρλ differs 2.7-fold between directions, so a polycrystal's Hall coefficient can lie far from this mean. In r²SCAN the Hall tensor's terms change sharply with energy, which our row of energies may not resolve, so at 295 K it may be 10% off or more. ", "r²SCAN": -0.067, "PBEsol": -0.253, "LAK": 0.738, "HSE06": 1.24, "r²SCAN with spin–orbit coupling": -2.25}], "agreement": {"margin": 0.05, "all methods": {"on_each_member's_sign": {"agree": 2, "disagree": 1}, "on_each_pair's_order": {"agree": 1, "disagree": 1, "too_close_to_tell": 1}}, "PBEsol against r²SCAN": {"on_each_member's_sign": {"agree": 3, "disagree": 0}, "on_each_pair's_order": {"agree": 3, "disagree": 0}, "mean_difference": 0.29, "mean_absolute_difference_as_percent_of_the_mean_size": 26.3, "mean_absolute_difference_in_changes_between_members_as_percent_of_their_mean_size": 26.2}, "LAK against r²SCAN": {"on_each_member's_sign": {"agree": 2, "disagree": 1}, "on_each_pair's_order": {"agree": 3, "disagree": 0}, "mean_difference": 0.184, "mean_absolute_difference_as_percent_of_the_mean_size": 36.9, "mean_absolute_difference_in_changes_between_members_as_percent_of_their_mean_size": 29.6}, "HSE06 against r²SCAN": {"on_each_member's_sign": {"agree": 2, "disagree": 1}, "on_each_pair's_order": {"agree": 2, "disagree": 0, "too_close_to_tell": 1}, "mean_difference": 1.06, "mean_absolute_difference_as_percent_of_the_mean_size": 64.7, "mean_absolute_difference_in_changes_between_members_as_percent_of_their_mean_size": 12.8}, "r²SCAN with spin–orbit coupling against r²SCAN": {"on_each_member's_sign": {"agree": 3, "disagree": 0}, "on_each_pair's_order": {"agree": 2, "disagree": 1}, "mean_difference": 0.381, "mean_absolute_difference_as_percent_of_the_mean_size": 122.7, "mean_absolute_difference_in_changes_between_members_as_percent_of_their_mean_size": 119.1}}}, {"quantity": "the transverse magnetoresistance at 295 K, in 10 T and for a path of 10 nm, in %", "methods_and_checks": ["Plane-wave PAW DFT, on perfect crystals at zero pressure, some of which may really be disordered, or stable only at another pressure or temperature. The main method is r²SCAN. Every method takes the main one's 0 K lattice. The transport is semiclassical, and the scattering isn't calculated: all states are assumed to have equal paths. It's a mean over three axes at right angles, and has no lab check."], "members": [{"member": "Sc2Pt (Pnma)", "note": "In HSE06 the program warned of a possible lower state, with a gap or unpaired spins, though true metals can get that warning too. None was searched for.", "r²SCAN": 2.7, "PBEsol": 2.5, "LAK": 3.1, "HSE06": 3.2, "r²SCAN with spin–orbit coupling": 2.2}, {"member": "Y2Pt (Pnma)", "note": "In HSE06 the program warned of a possible lower state, with a gap or unpaired spins, though true metals can get that warning too. None was searched for.", "r²SCAN": 2.5, "PBEsol": 2.8, "LAK": 2.6, "HSE06": 2.4, "r²SCAN with spin–orbit coupling": 2.1}, {"member": "Lu2Pt (Pnma)", "note": "In HSE06 the program warned of a possible lower state, with a gap or unpaired spins, though true metals can get that warning too. None was searched for.", "r²SCAN": 2.8, "PBEsol": 2.7, "LAK": 3.0, "HSE06": 2.9, "r²SCAN with spin–orbit coupling": 2.6}], "agreement": {"margin": 0.01, "all methods": {"on_each_member's_sign": {"agree": 3, "disagree": 0}, "on_each_pair's_order": {"agree": 0, "disagree": 3}}, "PBEsol against r²SCAN": {"on_each_member's_sign": {"agree": 3, "disagree": 0}, "on_each_pair's_order": {"agree": 1, "disagree": 2}, "mean_difference": 0.0, "mean_absolute_difference_as_percent_of_the_mean_size": 7.5, "mean_absolute_difference_in_changes_between_members_as_percent_of_their_mean_size": 166.7}, "LAK against r²SCAN": {"on_each_member's_sign": {"agree": 3, "disagree": 0}, "on_each_pair's_order": {"agree": 2, "disagree": 1}, "mean_difference": 0.233, "mean_absolute_difference_as_percent_of_the_mean_size": 8.8, "mean_absolute_difference_in_changes_between_members_as_percent_of_their_mean_size": 100.0}, "HSE06 against r²SCAN": {"on_each_member's_sign": {"agree": 3, "disagree": 0}, "on_each_pair's_order": {"agree": 2, "disagree": 1}, "mean_difference": 0.167, "mean_absolute_difference_as_percent_of_the_mean_size": 8.8, "mean_absolute_difference_in_changes_between_members_as_percent_of_their_mean_size": 200.0}, "r²SCAN with spin–orbit coupling against r²SCAN": {"on_each_member's_sign": {"agree": 3, "disagree": 0}, "on_each_pair's_order": {"agree": 3, "disagree": 0}, "mean_difference": -0.367, "mean_absolute_difference_as_percent_of_the_mean_size": 13.7, "mean_absolute_difference_in_changes_between_members_as_percent_of_their_mean_size": 100.0}}}]}